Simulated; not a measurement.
{"formula": "Gd2Zn(SO4)2(TeO3)2", "space_group": "P-1", "property": "refractive index and optical absorption", "method": {"name": "r²SCAN by independent particles, moved to HSE06's gap, without excitons, local fields, phonons or spin–orbit coupling", "program": "dft", "known_error": "We have no test on magnets, and in our tests on 54 other crystals with direct gaps over 1.2 eV, it missed the refractive index measured below the gap by 3% on average."}, "notes": ["In a magnet one shift for all transitions is crude, and those within an ion's own shell, which colour many such crystals, are missing. If p, d or f levels of Te form a band edge, spin–orbit coupling mixes them, which can brighten a weak or forbidden transition, though not one that parity forbids, and can shrink the spread between polarisations. r²SCAN misplaces the f levels of Gd, so the transitions from or to them are unreliable.", "Spin–orbit coupling, which is left out, narrows the band gap by an estimated 0.15 eV, and may move the onsets by as much.", "Coordinates of k are in the reciprocal axes of the conventional cell.", "The remaining notes are on the crystal's structure and ground state.", "The gap in r²SCAN is typically 20 to 30% too narrow, by our tests.", "With spin–orbit coupling a gap in r²SCAN is usually too narrow, so it needn't be nearer the real one than the gap without.", "r²SCAN can choose the wrong magnetic order, or give one to a crystal that really has none."], "caution": "The crystal's structure or ground state is in some doubt; see the notes after the results.", "structure": {"cell": {"a": 5.286, "b": 7.879, "c": 8.147, "alpha": 64.13, "beta": 73.21, "gamma": 85.59}, "sites": [["Gd", "2i", 0.0813, 0.2516, 0.5167], ["Zn", "1a", 0, 0, 0], ["Te", "2i", 0.4837, 0.7293, 0.1587], ["S", "2i", 0.2363, 0.7526, 0.7522], ["O", "2i", 0.1057, 0.5912, 0.7567], ["O", "2i", 0.1281, 0.7721, 0.9303], ["O", "2i", 0.1798, 0.9218, 0.589], ["O", "2i", 0.2503, 0.924, 0.1638], ["O", "2i", 0.253, 0.5627, 0.3921], ["O", "2i", 0.2801, 0.1923, 0.7512], ["O", "2i", 0.4764, 0.2688, 0.281]], "relaxed_in": "r²SCAN", "starting_structure": "a calculated one from the Materials Project"}, "values": {"refractive_index_at_long_wavelengths": 1.8, "electronic_permittivity": 3.25, "refractive_index_at_589_nm": 1.83, "refractive_index_at_589_nm_by_polarisation": {"at 31° from c": 1.78, "at 55° from b": 1.84, "at 21° from a": 1.86}, "birefringence_at_long_wavelengths": 0.077, "birefringence_at_589_nm": 0.084, "abbe_number": 49, "onset_of_direct_absorption_at_1_per_μm_eV": 5.97, "onset_above_band_gap_eV": 0.19, "onset_of_direct_absorption_at_10_per_μm_eV": 6.45, "direct_absorption_at_589_nm_per_μm": 0, "efficiency_of_an_ideal_solar_cell_0.5_μm_thick_by_direct_absorption_percent": 0.0}, "ground_state": {"method": "r²SCAN", "program": "dft", "energy_above_hull_meV_per_atom": 0, "magnetic_order": "ferromagnetic", "kind_of_order_is_decided_in_this_method": false}, "notes_on_the_results": {"notes": ["Every transition is moved up by 1.51 eV, which makes the least direct gap 5.93 eV, as in HSE06. The band gap in HSE06 is 5.79 eV, and without phonons nothing is absorbed between the two.", "The transition across r²SCAN's least direct gap, at the zone-boundary point k = (0, 0, 0.5), is weak: its Kane energy 2|p|²/m is 0.06 eV, as a mean over polarisations. That is summed over the 6 transitions within about 0.03 eV of the lowest. The first transition at that point whose mean Kane energy is 1 eV or more lies 1.24 eV higher.", "Some polarisation reaches 1 per μm at 5.94 eV, and at 6.35 eV all of them do, a spread of 0.41 eV. The first polarisation lies at 33° from a and the last at 35° from c, 81° apart.", "Up to 13 eV, the mean ε₂, smoothed, has peaks of 3.1 at 7.3 eV and 3.6 at 11.9 eV.", "The onsets share the error of HSE06's gap. In our tests on crystals other than halides to which it gave 4 to 6 eV, HSE06 missed 14 measured band gaps by 0.4 eV on average, nearly always too narrow, and 28 edges of absorption by as much, either way.", "The remaining notes are on the crystal's structure and ground state.", "The magnetic order is undecided, since the lowest states are too close to rank with confidence."]}, "run_times": {"this_property": ["HSE06 single point with band energies (21 atoms, 24 k-points, bands at 4 k-points, spin-polarised): 56 s on 16 vCPUs (AMD EPYC).", "r²SCAN single point with independent-particle optics, 2 runs (21 atoms, 140 k-points, spin-polarised): 87 s (1 k-point for the optics, 61 empty bands) and 9.6 min (87 empty bands) on 16 vCPUs (AMD EPYC).", "Together these used 3.2 vCPU-hours."]}}